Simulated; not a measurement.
{"formula": "La3Au3Bi4", "space_group": "I-43d", "property": "Seebeck coefficient against doping and temperature", "of": {"carriers": "holes"}, "method": {"name": "Boltzmann equation at a constant relaxation time, on HSE06's bands with spin–orbit coupling, as our own script fitted them to its levels and r²SCAN's", "program": "The DFT code and BoltzTraP2 26.3.1", "known_error": "In our tests on 16 doped crystals with gaps under 1 eV in r²SCAN, it missed 66 measured coefficients by 20 μV/K in the median, and nine in ten by under 70."}, "notes": ["BoltzTraP2 interpolated the bands from 121 k-points that symmetry leaves distinct, and misses further points near the edges by about 3 meV.", "The undoped values hang on the gap, and the coefficient above all on the assumption that electrons and holes have the same relaxation time. At 300 K they hold only for a perfect crystal, since a real one's defects can outnumber so few carriers.", "Each mass is that of one parabolic band with as many holes and the same conductivity or Seebeck coefficient. Those are of the holes alone, and count the undoped crystal's own among them.", "While one sign of carrier conducts, the coefficient depends on how the relaxation time changes with energy, and not on its length. The second set of values has scattering in proportion to the density of states, which in doped crystals missed measurements by more, nearly always falling short, and sometimes had the wrong sign.", "The highest power factor is sought among the dopings of 10¹⁷ to 10²¹ per cm³ that give the coefficient the carriers' own sign, and leave the Fermi level within 0.5 eV of the gap.", "Doping only moves the Fermi level in the static crystal's bands, which is crude at 10²¹ per cm³. Phonon drag and polarons are left out, and whether the crystal can be so doped or so heated isn't calculated.", "The remaining notes are on the crystal's structure and ground state.", "The ground state's band edges weren't searched for again with spin–orbit coupling, so its gap with that may be too wide. The ground state's two gaps alone don't show whether spin–orbit coupling has inverted the bands.", "Without spin–orbit coupling, the gap in r²SCAN+rVV10 of a compound of Pb, Bi or Po can be far wider than the real one, as it is in PbTe and Bi₂Te₃.", "With spin–orbit coupling a gap in r²SCAN+rVV10 is usually too narrow, unless the bands are inverted, so it needn't be nearer the real one than the gap without."], "caution": "Some of these results are doubtful; see the notes after them.", "structure": {"cell": {"a": 10.334}, "sites": [["La", "12a", 0.375, 0, 0.25], ["Au", "12b", 0.875, 0, 0.25], ["Bi", "16c", 0.0874, 0.0874, 0.0874]], "relaxed_in": "r²SCAN+rVV10", "starting_structure": "a calculated one from the Materials Project"}, "values": {"net_doping_per_cm3": [1e+18, 1e+19, 1e+20, 1e+21], "seebeck_coefficient_microvolt_per_K": {"300 K": [596, 399, 214, 69], "600 K": [-166, 416, 291, 104], "900 K": [-217, -111, 277, 129]}, "seebeck_coefficient_with_scattering_by_density_of_states_microvolt_per_K": {"300 K": [527, 331, 150, 62], "600 K": [-392, 215, 248, 93], "900 K": [-283, -257, 168, 116]}, "conductivity_over_relaxation_time_1e18_per_ohm_m_s": {"300 K": [0.028, 0.28, 2.6, 21], "600 K": [0.12, 0.24, 2.2, 19], "900 K": [1.1, 0.94, 2.0, 17]}, "undoped_seebeck_coefficient_microvolt_per_K": {"300 K": -556, "600 K": -322, "900 K": -227}, "undoped_seebeck_coefficient_with_scattering_by_density_of_states_microvolt_per_K": {"300 K": -798, "600 K": -422, "900 K": -285}, "undoped_conductivity_over_relaxation_time_1e18_per_ohm_m_s": {"300 K": 0.00045, "600 K": 0.14, "900 K": 1.1}, "undoped_carriers_of_each_sign_per_cm3": {"300 K": 3100000000000000.0, "600 K": 1.2e+18, "900 K": 1.2e+19}, "fermi_level_below_the_valence_band_top_eV": {"300 K": [-0.12, -0.06, 0.01, 0.13], "600 K": [-0.27, -0.18, -0.05, 0.11], "900 K": [-0.29, -0.27, -0.13, 0.09]}, "conductivity_mass_in_electron_masses": {"300 K": [1.0, 1.0, 1.1, 1.4], "600 K": [1.3, 1.3, 1.3, 1.5], "900 K": [1.5, 1.5, 1.5, 1.7]}, "seebeck_mass_in_electron_masses": {"300 K": [2.2, 2.2, 2.3, 2.4], "600 K": [2.2, 2.2, 2.2, 1.9], "900 K": [2.0, 1.9, 1.9, 1.7]}, "highest_power_factor_over_relaxation_time_1e10_W_per_m_K2_s": {"300 K": 14, "600 K": 26, "900 K": 31}, "doping_at_that_power_factor_per_cm3": {"300 K": 3e+20, "600 K": 4e+20, "900 K": 5e+20}, "seebeck_coefficient_at_that_power_factor_microvolt_per_K": {"300 K": 133, "600 K": 172, "900 K": 180}, "gap_of_these_bands_eV": 0.49}, "ground_state": {"method": "r²SCAN+rVV10", "program": "dft", "energy_above_hull_meV_per_atom": 0, "magnetic_order": "none"}, "notes_on_the_results": {"notes": ["The bands are r²SCAN's, corrected by a fit to HSE06's own levels at 45 k-points. Near the edges the fit misses a point that is left out of it by about 9 meV, on average.", "The bands have a gap of 0.49 eV, against a gap of 0.37 eV in r²SCAN with spin–orbit coupling. HSE06 was made self-consistent on a thin k-mesh, which can widen a narrow gap by about 0.05 eV. HSE06 places f bands only roughly, so these results would be unreliable if the narrow f bands of La lay near a band edge, which this calculation doesn't tell.", "Within 0.3 eV of their top, the valence bands have maxima at a point near k = (0.35, 0.04, 0.02) (6 valleys). Here k is in the reciprocal axes of the conventional cell. Valleys with a barrier of under 15 meV between them count as one.", "The undoped crystal's own electrons and holes change the coefficient by 10 μV/K or more up to 10¹⁹ per cm³ at 600 K and up to 10²⁰ at 900 K, and the second set's often at heavier doping and lower temperature too. Those values, of which some even have their sign reversed, hang on the gap, and on giving electrons and holes the same relaxation time."]}, "run_times": {"this_property": ["r²SCAN single point, 2 runs (20 atoms): 20 s (3×3×3 k-mesh) and 44 s (5×5×5 k-mesh) on 4 vCPUs (AMD EPYC).", "r²SCAN single point with band energies, 2 runs (20 atoms, 4×4×4 k-mesh): 18 s (bands at 20 k-points) and 32 s (bands at 28 k-points) on 16 vCPUs (AMD EPYC).", "r²SCAN single point with band energies (20 atoms, 4×4×4 k-mesh, bands at 12 k-points): 56 s on 4 vCPUs (AMD EPYC).", "r²SCAN+SOC single point with band energies, 9 runs (20 atoms, 32 k-points): from 32 s (bands at 2 k-points) to 2.0 min (bands at 39 k-points) on 16 vCPUs, summing to 11 min.", "Gaussian-process model of a hybrid's correction to the bands, 4 runs: 1 to 3 s each on 4 vCPUs (Intel Xeon), summing to 8 s.", "HSE06+SOC single point with band energies, 7 runs (20 atoms, 2×2×2 k-mesh, bands at 6 k-points, light settings): 3.9 to 4.6 min each on 32 vCPUs, summing to 29 min.", "BoltzTraP2, band interpolation and Boltzmann transport (20 atoms, 26 bands, 121 irreducible k-points): 8 s on 4 vCPUs (Intel Xeon).", "BoltzTraP2, band interpolation and search for valleys (20 atoms, 26 bands, 121 irreducible k-points): 5 s on 4 vCPUs (Intel Xeon).", "Together these used 19 vCPU-hours."]}}